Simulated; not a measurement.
{"material": "amorphous SiO₂/largely crystalline HfO₂ with an oxide layer of 75% Nb and 25% La", "family": "dipole layers between amorphous silica and largely crystalline hafnia", "design": {"dopant": "Nb", "codopant": "La", "share": 25}, "added_cations_1e14_per_cm2": {"La": 1.81, "Nb": 5.44}, "method": "Learned potentials made this structure. NEP89 quenched the two films, and PET-MAD relaxed them, and then, with every mass set to 25 u, melted the middle of the stack at 5000 K, held it at 3200 K for 4.5 ps, cooled it to 1400 K in 9 ps and then to 100 K, and relaxed it. r²SCAN at 500 eV (PAW, Γ point, dipole correction) then relaxed it for up to 12 steps, towards 0.12 eV/Å. Atoms tagged 0 stayed where the potentials put them, and those tagged 2 moved as one body. The undoped stacks' and crystalline oxides' values were calculated beforehand in the DFT code, with the same PAW files. A threshold shift is the vacuum step of a blank, which is the same stack with a layer of HfO₂, less this stack's.", "check_against_measurements": "This method missed its check: for six elements, differences between mean shifts were 0.32 V off, where 0.25 was allowed and predicting no change gives 0.44. That supports a large change's direction, and not its size. The other quantities are unchecked. No measured shift was compared for Nb.", "limits": "There is no silicon channel, gate metal or fixed charge, and the layer was put at the interface by hand. The potentials have no explicit long-range electrostatics. PET-MAD's energies favour large dipoles more than r²SCAN's do, so it probably exaggerates differences between layers. The slab's free faces can set its gap. The melt's height is fixed by an assumed volume for each oxide, which the added thickness mostly repeats.", "note": "This is one small glass. Its step scatters from glass to glass by 0.6 to 1.2 V, depending on the layer, so only the mean of many is a prediction. A state's shares are as the DFT code divides it among the atoms, and another division would give other shares.", "zero_of_the_shifts": "The blank only adds HfO₂ to HfO₂, which should shift nothing, yet its vacuum step lies 0.26 ± 0.05 V from that of the stack with no layer, for an unknown cause. So the zero of these shifts is unsure by about that much, and those from the blank were mostly more negative than the measured ones. This layer's mean shift is negative from the blank and positive from the stack with no layer, so the calculation doesn't show which way it moves a threshold.", "threshold_shift_of_all_cells_V": {"mean": -0.256, "standard_error": 0.071, "cells": 127, "mean_from_the_stack_with_no_layer": 0.009}, "r2SCAN": {"vacuum_step_hafnia_less_silica_eV": -1.698, "slab_gap_eV": 3.325, "highest_filled_state_shares": {"O": 0.95, "Si": 0.02, "Hf": 0.01, "Nb": 0.0, "La": 0.02}, "lowest_empty_state_shares": {"O": 0.29, "Si": 0.0, "Hf": 0.06, "Nb": 0.64, "La": 0.0}, "threshold_shift_V": 0.902, "largest_force_left_eV_per_angstrom": 0.054, "dopants": {"La": {"effective_coordination_number": 5.17, "oxygen_bond_angstrom": 2.399, "share_of_its_oxygens_on_Si": 0.45, "share_of_its_oxygens_on_Hf": 0.36}, "Nb": {"effective_coordination_number": 4.52, "oxygen_bond_angstrom": 1.911, "share_of_its_oxygens_on_Si": 0.12, "share_of_its_oxygens_on_Hf": 0.58}}, "Si_O_Si_bridges": 44, "oxygens_on_one_Si": 8, "O_O_bonds": 0}, "structure_from_the_learned_potentials": {"cell_angstrom": [10.5, 10.5, 30.0], "elements": "O Si O O Si O O O Si O O O Si Si O O Si O O Si Si Si O O O O O O O Si Si O O Si O Si Si O Si O O O O O O O Si O O Si O Si O Si O Si O O O Si O O O Si O O Si Si O O O O O O Hf O O Hf O Hf O Hf O O Hf O O O O O O Hf O O Hf Hf O O Hf O Hf O O O O O O Hf Hf Hf O Hf O Hf Hf O Hf O O O O Hf O O O Hf Hf O O Hf O O O Hf O O Hf O O O Hf O O O O O Nb La O O O O O La Nb O O O Nb O O O Nb O O O Nb Nb O O", "tags": "11101001111001111000000001101101110011010000100011111010011010010000101122212222121121212211212111112211211111222112112211221221122212111222122111111111111111111111111111", "positions_angstrom": [[4.085, 1.396, 15.148], [0.474, 8.737, 11.091], [5.982, 6.192, 9.258], [5.727, 4.44, 7.494], [4.424, 8.612, 11.704], [9.86, 3.636, 6.095], [4.069, 10.345, 7.833], [7.644, 7.699, 10.627], [0.88, 1.056, 11.798], [6.576, 3.834, 9.89], [4.458, 8.046, 10.185], [3.89, 1.062, 5.491], [5.192, 7.603, 6.279], [5.856, 5.49, 13.885], [0.675, 5.58, 10.636], [3.114, 5.95, 9.468], [1.537, 6.433, 9.546], [2.062, 2.992, 5.843], [9.553, 6.292, 6.253], [6.739, 4.906, 8.652], [4.602, 10.347, 6.288], [10.162, 10.208, 6.72], [0.714, 2.523, 8.031], [4.682, 3.587, 5.406], [3.867, 2.398, 7.749], [5.92, 8.67, 12.301], [3.212, 1.1, 9.989], [0.279, 1.008, 5.923], [9.002, 2.164, 9.719], [8.471, 8.6, 9.566], [3.622, 2.554, 6.13], [9.43, 3.965, 11.63], [4.808, 2.339, 11.668], [7.072, 7.558, 12.152], [6.201, 0.14, 6.456], [4.479, 6.776, 9.122], [0.209, 4.91, 12.104], [0.85, 1.516, 10.275], [4.22, 1.172, 8.775], [4.037, 10.176, 11.932], [7.399, 4.626, 5.518], [4.439, 8.884, 5.581], [8.222, 4.952, 7.966], [5.248, 6.187, 5.484], [5.702, 1.413, 9.449], [1.017, 6.368, 7.96], [5.783, 4.693, 5.902], [9.318, 7.638, 8.588], [9.157, 6.987, 15.923], [8.94, 2.469, 11.342], [3.454, 7.653, 12.592], [3.658, 1.168, 11.533], [1.407, 8.024, 9.961], [8.778, 4.847, 6.419], [8.168, 7.801, 13.269], [7.301, 9.563, 6.958], [8.658, 9.953, 6.179], [1.161, 9.984, 11.858], [10.244, 3.404, 20.255], [10.303, 7.266, 7.344], [7.38, 2.122, 11.636], [10.142, 0.188, 8.275], [4.367, 7.405, 7.649], [6.133, 2.461, 10.638], [7.586, 9.566, 8.561], [0.325, 8.695, 6.69], [10.347, 1.604, 9.042], [0.586, 2.57, 6.415], [9.915, 1.542, 12.329], [6.732, 8.081, 6.556], [9.583, 9.363, 10.482], [1.49, 4.191, 12.716], [8.783, 9.483, 22.579], [5.283, 6.76, 22.778], [1.784, 8.234, 24.164], [7.143, 3.4, 20.609], [3.525, 1.838, 24.588], [0.03, 0.398, 23.058], [5.276, 4.23, 22.582], [0.03, 5.646, 23.065], [9.983, 5.576, 13.469], [5.285, 8.233, 24.169], [3.542, 6.623, 21.083], [6.949, 7.648, 17.574], [7.031, 0.396, 23.065], [0.124, 8.642, 20.744], [7.029, 1.836, 24.593], [7.035, 6.717, 20.979], [0.033, 9.529, 24.531], [1.781, 6.759, 22.776], [8.293, 9.852, 17.067], [9.975, 7.592, 14.026], [1.78, 1.51, 22.772], [0.103, 6.08, 20.98], [8.777, 2.982, 24.169], [3.82, 0.076, 18.918], [3.414, 1.071, 20.896], [5.284, 9.322, 19.751], [1.246, 2.746, 17.281], [3.172, 9.843, 17.064], [1.778, 2.982, 24.165], [7.036, 9.529, 24.541], [1.877, 3.867, 19.249], [1.817, 6.398, 18.827], [3.533, 7.09, 24.588], [1.544, 7.381, 14.781], [4.258, 3.926, 19.921], [5.272, 7.468, 20.479], [0.142, 5.021, 19.164], [1.707, 7.541, 20.682], [0.03, 1.835, 24.589], [3.531, 5.646, 23.063], [8.782, 6.76, 22.777], [5.449, 2.516, 20.762], [1.602, 2.134, 20.531], [8.78, 1.513, 22.776], [2.217, 8.124, 17.491], [0.046, 1.001, 20.994], [3.535, 9.532, 24.54], [0.034, 7.087, 24.592], [9.278, 6.643, 18.888], [8.694, 2.143, 20.589], [5.288, 9.48, 22.583], [5.281, 1.509, 22.779], [8.38, 1.432, 18.826], [8.784, 8.233, 24.166], [7.03, 5.645, 23.066], [1.978, 1.324, 18.698], [1.054, 2.405, 15.421], [3.53, 0.396, 23.062], [7.021, 4.278, 24.543], [1.787, 9.481, 22.578], [4.066, 8.891, 14.733], [5.277, 2.984, 24.168], [7.023, 0.762, 20.977], [2.644, 4.04, 16.87], [7.007, 0.012, 18.918], [8.772, 4.232, 22.585], [7.035, 7.086, 24.594], [1.778, 4.231, 22.582], [8.936, 7.661, 20.72], [0.023, 4.278, 24.539], [3.526, 4.281, 24.54], [8.181, 8.962, 19.47], [6.548, 10.349, 14.776], [5.943, 6.613, 15.116], [3.581, 4.877, 18.48], [8.821, 4.187, 15.254], [4.171, 5.381, 13.964], [2.674, 8.813, 19.388], [9.707, 9.623, 14.566], [6.729, 4.224, 14.258], [7.494, 5.055, 16.986], [2.821, 3.302, 14.305], [6.058, 6.104, 16.982], [8.648, 1.859, 15.424], [5.317, 1.476, 19.107], [5.591, 10.376, 17.378], [8.938, 7.954, 17.48], [6.312, 6.13, 12.452], [4.968, 4.48, 17.322], [0.277, 8.507, 17.438], [3.335, 7.176, 14.478], [0.246, 7.683, 12.24], [10.24, 4.069, 17.438], [4.848, 6.471, 18.78], [8.346, 0.097, 15.323], [4.815, 10.354, 15.655], [3.494, 6.893, 16.484], [2.327, 1.621, 12.407]]}, "structure_after_r2SCAN": {"cell_angstrom": [10.5, 10.5, 30.0], "elements": "O Si O O Si O O O Si O O O Si Si O O Si O O Si Si Si O O O O O O O Si Si O O Si O Si Si O Si O O O O O O O Si O O Si O Si O Si O Si O O O Si O O O Si O O Si Si O O O O O O Hf O O Hf O Hf O Hf O O Hf O O O O O O Hf O O Hf Hf O O Hf O Hf O O O O O O Hf Hf Hf O Hf O Hf Hf O Hf O O O O Hf O O O Hf Hf O O Hf O O O Hf O O Hf O O O Hf O O O O O Nb La O O O O O La Nb O O O Nb O O O Nb O O O Nb Nb O O", "tags": "11101001111001111000000001101101110011010000100011111010011010010000101122212222121121212211212111112211211111222112112211221221122212111222122111111111111111111111111111", "positions_angstrom": [[4.267, 1.506, 14.918], [0.527, 8.763, 11.019], [5.977, 6.183, 9.264], [5.727, 4.44, 7.494], [4.508, 8.636, 11.667], [9.86, 3.636, 6.095], [4.069, 10.345, 7.833], [7.693, 7.677, 10.593], [0.906, 1.08, 11.774], [6.587, 3.826, 9.884], [4.486, 8.07, 10.155], [3.89, 1.062, 5.491], [5.192, 7.603, 6.279], [5.975, 5.542, 13.862], [0.666, 5.598, 10.593], [3.124, 5.947, 9.476], [1.553, 6.443, 9.521], [2.062, 2.992, 5.843], [9.553, 6.292, 6.253], [6.739, 4.906, 8.652], [4.602, 10.347, 6.288], [10.162, 10.208, 6.72], [0.714, 2.523, 8.031], [4.682, 3.587, 5.406], [3.867, 2.398, 7.749], [6.006, 8.671, 12.258], [3.205, 1.098, 9.984], [0.279, 1.008, 5.923], [8.982, 2.125, 9.712], [8.49, 8.612, 9.554], [3.622, 2.554, 6.13], [9.441, 3.942, 11.609], [4.804, 2.366, 11.649], [7.155, 7.555, 12.121], [6.201, 0.14, 6.456], [4.479, 6.776, 9.122], [0.235, 4.888, 12.038], [0.854, 1.621, 10.279], [4.22, 1.172, 8.775], [4.131, 10.199, 11.902], [7.399, 4.626, 5.518], [4.439, 8.884, 5.581], [8.222, 4.952, 7.966], [5.248, 6.187, 5.484], [5.702, 1.408, 9.449], [1.017, 6.368, 7.96], [5.783, 4.693, 5.902], [9.318, 7.638, 8.588], [9.376, 7.08, 15.873], [8.942, 2.445, 11.331], [3.55, 7.678, 12.569], [3.676, 1.17, 11.518], [1.436, 8.044, 9.882], [8.778, 4.847, 6.419], [8.27, 7.801, 13.227], [7.301, 9.563, 6.958], [8.658, 9.953, 6.179], [1.238, 10.021, 11.73], [10.498, 3.653, 20.126], [10.303, 7.266, 7.344], [7.38, 2.11, 11.632], [10.142, 0.188, 8.275], [4.367, 7.405, 7.649], [6.138, 2.46, 10.632], [7.586, 9.566, 8.561], [0.325, 8.695, 6.69], [10.347, 1.604, 9.042], [0.586, 2.57, 6.415], [9.914, 1.496, 12.307], [6.732, 8.081, 6.556], [9.606, 9.37, 10.471], [1.517, 4.138, 12.599], [9.074, 9.814, 22.435], [5.574, 7.091, 22.634], [2.075, 8.565, 24.02], [7.429, 3.634, 20.439], [3.816, 2.17, 24.444], [0.321, 0.729, 22.914], [5.567, 4.562, 22.437], [0.321, 5.978, 22.92], [10.076, 5.598, 13.404], [5.576, 8.565, 24.024], [3.825, 6.879, 20.928], [7.16, 7.874, 17.416], [7.322, 0.727, 22.921], [0.401, 8.898, 20.602], [7.32, 2.167, 24.449], [7.321, 6.963, 20.839], [0.324, 9.86, 24.387], [2.072, 7.091, 22.632], [8.488, 10.054, 16.867], [10.099, 7.628, 13.952], [2.071, 1.841, 22.628], [0.38, 6.343, 20.844], [9.068, 3.314, 24.025], [4.088, 0.303, 18.76], [3.709, 1.339, 20.762], [5.553, 9.54, 19.584], [1.429, 2.938, 17.185], [3.376, 10.075, 16.93], [2.068, 3.313, 24.021], [7.327, 9.861, 24.397], [2.107, 4.128, 19.108], [2.024, 6.654, 18.692], [3.824, 7.421, 24.444], [1.686, 7.419, 14.754], [4.49, 4.132, 19.739], [5.558, 7.692, 20.308], [0.368, 5.273, 19.033], [1.979, 7.796, 20.537], [0.32, 2.166, 24.445], [3.822, 5.978, 22.919], [9.073, 7.092, 22.633], [5.726, 2.768, 20.584], [1.893, 2.408, 20.399], [9.071, 1.844, 22.631], [2.411, 8.359, 17.361], [0.344, 1.27, 20.852], [3.826, 9.863, 24.395], [0.325, 7.419, 24.448], [9.504, 6.876, 18.769], [8.965, 2.356, 20.403], [5.579, 9.812, 22.439], [5.572, 1.84, 22.635], [8.66, 1.648, 18.635], [9.075, 8.565, 24.021], [7.321, 5.976, 22.922], [2.268, 1.575, 18.585], [1.175, 2.533, 15.359], [3.821, 0.727, 22.918], [7.312, 4.609, 24.398], [2.078, 9.812, 22.434], [4.18, 8.974, 14.673], [5.568, 3.315, 24.023], [7.314, 1.01, 20.821], [2.821, 4.214, 16.711], [7.256, 0.246, 18.712], [9.062, 4.564, 22.44], [7.326, 7.417, 24.449], [2.068, 4.562, 22.438], [9.212, 7.925, 20.566], [0.314, 4.609, 24.394], [3.817, 4.612, 24.395], [8.435, 9.196, 19.296], [6.698, 10.412, 14.608], [6.057, 6.74, 15.015], [3.785, 5.09, 18.292], [8.988, 4.259, 15.232], [4.295, 5.423, 13.938], [2.934, 9.053, 19.234], [9.885, 9.666, 14.392], [6.857, 4.305, 14.288], [7.7, 5.222, 16.979], [2.942, 3.373, 14.162], [6.29, 6.284, 16.894], [8.799, 1.941, 15.18], [5.609, 1.698, 18.95], [5.792, 10.603, 17.202], [9.147, 8.176, 17.348], [6.409, 6.123, 12.403], [5.15, 4.665, 17.143], [0.471, 8.758, 17.3], [3.479, 7.235, 14.445], [0.378, 7.716, 12.186], [10.448, 4.283, 17.329], [5.142, 6.635, 18.652], [8.508, 0.185, 15.078], [4.973, 10.477, 15.491], [3.678, 7.044, 16.468], [2.355, 1.605, 12.408]]}, "run_times": ["melt and quench of 2 cells with the learned potential PET-MAD, 64 runs (170 atoms): 2,543 to 5,488 s each on 4 vCPUs (AMD EPYC, Intel Xeon).", "r²SCAN relaxation, 128 runs (170 atoms): 110 to 845 s each on 16 vCPUs (AMD EPYC, Intel Xeon).", "HSE06 single point, 4 runs (170 atoms): 463 to 545 s each on 16 vCPUs (AMD EPYC)."]}